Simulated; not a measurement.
{"material": "amorphous Zr₆₇Ti₃₃ oxide", "nominal_atomic_percent": {"O": 66.67, "Ti": 11.0, "Zr": 22.33}, "how_its_cells_were_made": "The learned potential PET-MAD-S 1.6 cooled 6 melts of about 100 atoms (starting temperature 3500 to 4000 K) at 77 to 87 K/ps, with its pressure corrected to DFT's, to 45% of their starting temperature, and then to 300 K in a few ps. VASP, in r²SCAN+rVV10 without spin, then relaxed each glass's atoms and volume at 0 K. Springs kept the hot anions from pairing. So fast a quench leaves more disorder than a real glass has, and the composition may really crystallise or unmix.", "cell": "Number 2 of 6. One cell's values scatter about the glass's.", "atoms_in_the_cell": {"O": 66, "Ti": 11, "Zr": 22}, "structure": {"method": "A learned potential's quench, last relaxed in r²SCAN+rVV10 by our DFT code.", "cubic_cell_side_angstrom": 10.562, "positions_angstrom": {"O": [[6.06, 2.53, 6.66], [1.62, 9.78, 2.89], [3.76, 0.8, 0.74], [2.37, 6.78, 2.89], [5.92, 7.57, 5.04], [2.59, 0.61, 6.03], [9.74, 0.8, 9.96], [6.14, 6.12, 8.18], [10.28, 1.14, 4.54], [9.55, 6.4, 0.75], [0.53, 7.71, 9.08], [6.88, 8.61, 2.66], [6.49, 6.8, 0.02], [3.32, 5.61, 8.85], [2.87, 1.08, 3.3], [7.72, 3.88, 8.31], [3.17, 2.89, 7.65], [0.45, 4.91, 2.77], [9.08, 3.53, 0.07], [4.3, 7.63, 10.12], [10.08, 2.8, 7.29], [5.24, 10.5, 6.13], [7.29, 1.03, 9.19], [3.44, 8.57, 4.77], [4.47, 2.45, 4.97], [6.13, 4.99, 3.98], [9.75, 5.6, 5.38], [9.06, 9.04, 8.4], [7.51, 1.57, 1.24], [7.68, 10.18, 6.35], [4.59, 5.08, 6.21], [8.2, 7.21, 6.79], [0.11, 7.82, 2.73], [0.75, 5.19, 7.93], [3.68, 4.71, 3.24], [3.61, 8.81, 1.89], [6.11, 10.18, 0.67], [8.42, 6.23, 3.03], [7.49, 4.54, 5.95], [8.43, 3.31, 3.32], [5.11, 6.64, 2.5], [0.03, 1.94, 1.61], [9.06, 5.94, 8.88], [1.76, 6.77, 0.39], [8.2, 8.68, 0.14], [2.38, 3.01, 1.82], [4.23, 4.93, 0.7], [9.01, 10.2, 1.91], [1.71, 3.27, 5.46], [6.3, 9.03, 8.48], [7.32, 1.05, 4.14], [5.31, 3.89, 9.03], [1.26, 9.57, 0.42], [2.28, 5.82, 5.21], [0.29, 10.31, 7.04], [5.51, 2.79, 2.74], [5.18, 10.48, 3.23], [6.99, 4.46, 1.14], [4.69, 0.94, 8.38], [2.85, 7.37, 7.12], [1.71, 1.75, 9.96], [0.55, 8.15, 5.56], [0.87, 4.38, 0.02], [2.28, 9.53, 8.42], [8.46, 8.49, 4.5], [5.36, 2.42, 0.26]], "Ti": [[0.09, 6.0, 9.83], [7.95, 0.0, 0.19], [5.49, 4.74, 2.15], [5.02, 5.83, 9.67], [6.43, 0.03, 7.76], [6.09, 4.32, 7.33], [0.02, 2.46, 10.43], [5.51, 1.17, 1.61], [1.7, 8.22, 1.81], [3.45, 9.83, 3.45], [4.2, 1.49, 6.55]], "Zr": [[2.59, 4.88, 7.02], [8.77, 8.1, 2.06], [4.22, 6.41, 4.45], [0.65, 1.66, 6.16], [5.5, 8.2, 1.2], [6.58, 9.58, 4.6], [6.54, 2.96, 4.59], [7.65, 7.49, 8.9], [9.0, 1.35, 3.03], [2.15, 9.09, 6.38], [0.62, 6.43, 4.24], [9.37, 4.68, 7.22], [2.62, 7.62, 9.1], [2.9, 2.99, 3.85], [9.12, 4.67, 1.9], [0.28, 9.79, 9.14], [2.25, 5.05, 1.54], [3.77, 2.21, 9.57], [7.61, 6.37, 4.9], [9.3, 8.91, 6.35], [7.16, 3.02, 10.04], [1.9, 0.84, 1.49]]}}, "density": {"method": "The volume that VASP's r²SCAN+rVV10 gave after the learned potential's quench.", "known_error": "It was 4% from the measured density (root mean square) in 45 oxide glasses and dense films.", "g_per_cm3": 5.06}, "thermal_conductivity": {"method": "Calculated by the harmonic theory of Allen and Feldman, in r²SCAN+rVV10 without spin, by our plane-wave PAW DFT code. That relaxed the cell's atoms again at its volume, to 0.003 eV/Å, and found its force constants by perturbation theory, at 500 eV and Γ. They were interpolated to 4×4×4 wavevectors, with the long-ranged forces of the Born charges. A mode's diffusivity sums its couplings to the others by the heat flux, and we gave that sum's delta function a Gaussian's standard deviation of 1.2 meV, which is four spacings of the lower half of the modes. The modes have Bose–Einstein statistics, and the structure is frozen at every temperature. Anharmonicity, the long free paths of sound waves, any electrons' heat and a film's interfaces are left out.", "known_error": "It usually reads low, and it failed its check on films. For about 55 bulk oxide glasses at room temperature, it gave a median 0.8 of the measured value, and 0.65 to 1.1 for eight in ten. About a quarter of those were measured as diffusivities, which we multiplied by our own heat capacities. For 19 oxide and nitride films the median was 0.8 too, but that range was 0.5 to 1.6, and it predicted the changes between one laboratory's films no better than assuming none. In–Zn and In–Ga–Zn oxides read 0.45 to 0.75, and no oxide of Hf or Zr could be checked. Other temperatures are nearly unchecked, and the cold values can be much lower still, as Si₃N₄'s was at 100 K.", "at_300_k_w_per_m_k": 1.06, "along_x_y_and_z_at_300_k_w_per_m_k": [1.06, 1.02, 1.1], "by_temperature_w_per_m_k": {"100 K": 0.478, "150 K": 0.705, "200 K": 0.868, "250 K": 0.982, "300 K": 1.06, "400 K": 1.16, "500 K": 1.21, "600 K": 1.24}}, "dielectric_response": {"method": "Perturbation theory in r²SCAN+rVV10 by our DFT code, on a shifted 2×2×2 mesh, with the ions' part from the harmonic modes at Γ. One soft mode can dominate that part in a cell.", "known_error": "These weren't themselves checked against measurements. In 356 oxide cells both constants were a median 2% above those of a method in VASP, whose static constant erred by about 25% against measured oxides. That one was 1.6 to 1.8 times too high for five of nine films with much La or Zr, and only 0.4 to 0.6 of the four highest measured constants, those of Nb₂O₅, SrTa₂O₆, LaLuO₃ and a bismuth borate.", "electronic_dielectric_constant": 5.11, "static_dielectric_constant": 27.3, "mean_born_charges_e": {"O": -2.65, "Ti": 5.13, "Zr": 5.38}}, "run_times": ["r²SCAN+rVV10 relaxation, perturbation theory with a field and Allen–Feldman sums in our DFT code (99 atoms): 646 s on 16 vCPUs (AMD EPYC)."]}